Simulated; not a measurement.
{"formula": "Ga2Al2As2O9", "space_group": "Pbam", "property": "point defect", "of": {"defect": "Ge on As's site"}, "method": {"name": "HSE06 supercell at one k-point, with the atoms held where r²SCAN left them after a search in PBEsol, and corrected for its size", "program": "VASP 6.6.1, with our DFT code for the band gap and the permittivities, and pydefect 0.10.1 for the correction"}, "notes": ["Charges from +1 to −1 were calculated, in a supercell of 60 atoms whose images lie 9.6 Å apart. There, at one mean-value k-point, away from Γ, VASP relaxed eight defect structures with PBEsol, and then, with r²SCAN, the best at each charge that the defect held. A relaxation stops, often at its first step in the second functional, once it is predicted to gain under 4 meV more in the first or 8 meV in the second, and that gain is counted. One that runs out of steps may have up to 50 meV left. The size correction (after Kumagai and Oba) uses a static permittivity of 10.0 to 11.3 by axis.", "Only the nearest neighbours are listed, so longer bonds may be left out.", "The remaining notes are on the crystal's structure and ground state.", "The gap in r²SCAN is typically 20 to 30% too narrow, by our tests."], "caution": "Some of these results are doubtful; see the notes after them.", "values": {"host_band_gap_eV": 5.0, "stable_charges": [1, 0, -1], "transition_levels": [{"charges": "+1/0", "above_valence_band_eV": 1.2, "below_conduction_band_eV": 3.79}, {"charges": "0/-1", "above_valence_band_eV": 2.13, "below_conduction_band_eV": 2.86}]}, "structure": {"cell": {"a": 7.787, "b": 7.935, "c": 5.645}, "sites": [["Ga", "4g", 0.1559, 0.3376, 0], ["Al", "4e", 0, 0, 0.245], ["As", "4h", 0.1892, 0.6851, 0.5], ["O", "2c", 0, 0.5, 0], ["O", "4g", 0.1177, 0.8988, 0], ["O", "4h", 0.1354, 0.9082, 0.5], ["O", "8i", 0.1501, 0.1942, 0.2664]], "relaxed_in": "r²SCAN", "starting_structure": "a guess, made by putting other elements into another crystal's structure, and relaxing or resizing it with learned potentials"}, "ground_state": {"method": "r²SCAN", "program": "our DFT code", "energy_above_hull_meV_per_atom": 0, "magnetic_order": "none"}, "notes_on_the_results": {"notes": ["VASP then ran HSE06 on three of the defect's structures and on the perfect cell, with the atoms held. Those are the states that were stable in r²SCAN or might become so, and the hybrid hasn't tested any other charge. The valence-band top is the perfect cell's highest level, moved by r²SCAN's step from its k-point to the true top, and the gap of 5.0 eV is HSE06's by our DFT code.", "As the Fermi level rises through the gap, the defect's charge goes from +1 to 0, then −1. (+1/0) lies 1.20 eV above the valence-band top and 3.79 eV below the conduction-band bottom. (0/−1) lies 2.13 eV above the valence-band top and 2.86 eV below the conduction-band bottom.", "Counting from the valence-band top, the study from r²SCAN's energies, in the same gap, has (+1/0) at 1.14 eV; (0/−1) at 2.13 eV.", "At a charge of −1, it has 3 O at 1.94 Å, where As had 3 O at 1.82 Å. At a charge of 0, with one unpaired electron and 51% of the atoms' spin on one Ge, it has 3 O at 1.82 Å, where As had 3 O at 1.82 Å. At a charge of +1, it has 3 O at 1.75 Å, where As had 3 O at 1.82 Å, and lies 0.4 Å off the site.", "HSE06 often makes so wide a gap too narrow, by a few tenths of an eV or, in the widest, by over 2 eV, so levels may lie further from one edge or both than is given, and one just inside the true gap may be missed."], "on_the_method": {"known_error": "Twenty donors' levels were 0.13 eV from measured ones on average, but the eight deeper than 0.1 eV were 0.3 off and the worst 1.2."}}, "run_times": {"this_property": ["Our DFT code, r²SCAN single point (30 atoms, 24 k-points): 20 s on 4 vCPUs (Intel Xeon).", "Our DFT code, HSE06 single point with band energies (30 atoms, 16 k-points, bands at 2 k-points): 2.4 min on 16 vCPUs (Intel Xeon).", "Our DFT code, r²SCAN single point with band energies (30 atoms, 54 k-points, bands at 4 k-points): 34 s on 4 vCPUs (Intel Xeon).", "Our DFT code, r²SCAN DFPT Γ-point phonons, permittivity and Born charges with their ground state (30 atoms, 24 k-points, further k-points of its own for the field's response): 80 s on 16 vCPUs (Intel Xeon).", "pydefect, finite-size charge corrections, 9 runs: 2 to 3 s each on 4 vCPUs, summing to 21 s.", "Its runs, timed or not, include those on the perfect crystal, and the semilocal search for the defect's structures."]}}